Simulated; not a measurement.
{"material": "amorphous SiO₂/largely crystalline HfO₂ with an oxide layer of U, at 3.6×10¹⁴ cations/cm²", "family": "thinner and thicker dipole layers between amorphous silica and largely crystalline hafnia", "design": {"dopant": "U", "codopant": null, "share": 50, "cations": 4}, "added_cations_1e14_per_cm2": {"U": 3.63}, "method": "Learned potentials made this structure. NEP89 quenched the two films, and PET-MAD relaxed them, and then, with every mass set to 25 u, melted the middle of the stack at 5000 K, held it at 3200 K for 4.5 ps, cooled it to 1400 K in 9 ps and then to 100 K, and relaxed it. r²SCAN at 500 eV (PAW, Γ point, dipole correction) then relaxed it for up to 12 steps, towards 0.12 eV/Å. Atoms tagged 0 stayed where the potentials put them, and those tagged 2 moved as one body. The undoped stacks' and crystalline oxides' values were calculated beforehand in the DFT code, with the same PAW files. A threshold shift is the vacuum step of a blank, which is the same stack with a layer of HfO₂, less this stack's. The blank's layer has as many cations as this one. What HSE06 adds to the blank is taken from a blank with eight. No cell was tested for whether bonds still join the silica to the hafnia.", "check_against_measurements": "At this dose the method failed its check. With La, Al and Y, mean shifts from the blank were 0.165 V off, where predicting no shift gives 0.166, though the three came out in the measured order. From the stack with no layer, which wasn't the check's zero, they were 0.05 V off. The measured values were interpolated or scaled from other doses, and the other elements and quantities are unchecked at this one. No measured shift was compared for U.", "limits": "There is no silicon channel, gate metal or fixed charge, and the layer was put at the interface by hand. The potentials have no explicit long-range electrostatics. PET-MAD's energies favour large dipoles more than r²SCAN's do, so it probably exaggerates differences between layers. The slab's free faces can set its gap. The melt's height is fixed by an assumed volume for each oxide, which the added thickness mostly repeats.", "note": "This is one small glass. Its step scatters from glass to glass by 0.6 to 1.2 V, depending on the layer, so only the mean of many is a prediction. A state's shares are as the DFT code divides it among the atoms, and another division would give other shares.", "zero_of_the_shifts": "The blank only adds HfO₂ to HfO₂, which should shift nothing, yet its vacuum step lies 0.21 ± 0.05 V from that of the stack with no layer, for an unknown cause. So the zero of these shifts is unsure by about that much, and those from the blank were mostly more negative than the measured ones.", "threshold_shift_of_all_cells_V": {"mean": -0.295, "standard_error": 0.068, "cells": 122, "mean_from_the_stack_with_no_layer": -0.094}, "r2SCAN": {"vacuum_step_hafnia_less_silica_eV": -2.044, "slab_gap_eV": 0.781, "highest_filled_state_shares": {"Si": 0.02, "O": 0.71, "Hf": 0.0, "U": 0.27}, "lowest_empty_state_shares": {"Si": 0.0, "O": 0.1, "Hf": 0.0, "U": 0.9}, "threshold_shift_V": 1.113, "largest_force_left_eV_per_angstrom": 0.203, "dopants": {"U": {"effective_coordination_number": 3.82, "oxygen_bond_angstrom": 1.958, "share_of_its_oxygens_on_Si": 0.47, "share_of_its_oxygens_on_Hf": 0.24}}, "Si_O_Si_bridges": 41, "oxygens_on_one_Si": 14, "O_O_bonds": 0}, "structure_from_the_learned_potentials": {"cell_angstrom": [10.5, 10.5, 28.0], "elements": "Si O Si O O Si Si O Si O O O O Si O Si O O O O Si O Si O O Si Si Si O O O O Si O O Si O O O Si O O O Si O Si O O O O O O O Si Si O O O O O O O Si Si Si O Si O O Si O O O Hf O O O Hf Hf O Hf O O O O O O O O O O Hf O O O Hf O O O Hf O O O O O Hf O O O Hf O Hf O Hf Hf O Hf O O O O O Hf Hf O Hf Hf O O O Hf O Hf Hf O O Hf O O O Hf O Hf Hf O O U O O O O O O U U O O O U O", "tags": "0000110001101111111110100001111010101101010011010100110011100000000011001221112122121221222111111121221122212212212212111222111122122112212221111111111111111111", "positions_angstrom": [[4.75, 7.036, 8.366], [2.42, 5.132, 5.62], [0.911, 1.338, 5.885], [9.968, 1.146, 5.116], [6.24, 2.745, 11.399], [7.373, 5.682, 9.021], [4.015, 5.354, 5.998], [6.361, 6.863, 8.576], [9.177, 10.267, 5.549], [10.236, 8.236, 9.506], [2.041, 0.813, 15.586], [8.077, 5.046, 7.719], [5.384, 4.707, 14.451], [4.502, 0.234, 11.007], [8.603, 5.855, 10.103], [8.859, 6.446, 15.628], [2.819, 4.694, 10.016], [9.023, 2.571, 17.206], [4.714, 0.664, 9.407], [2.249, 8.515, 9.215], [1.536, 4.733, 9.053], [4.184, 5.686, 7.607], [3.119, 5.353, 11.448], [8.884, 2.545, 7.831], [4.571, 6.675, 5.21], [6.017, 2.934, 5.973], [1.333, 4.062, 6.214], [7.619, 2.039, 10.749], [9.288, 4.328, 19.12], [7.206, 2.792, 14.138], [4.664, 5.058, 11.741], [9.097, 10.41, 7.189], [9.484, 4.629, 10.747], [2.568, 8.235, 5.229], [3.443, 9.517, 11.184], [8.727, 3.839, 6.858], [8.015, 0.978, 11.904], [7.142, 1.363, 9.365], [7.56, 3.459, 5.768], [6.908, 4.346, 13.972], [10.188, 4.301, 6.22], [8.645, 3.26, 10.696], [1.618, 2.688, 5.379], [0.97, 7.788, 8.582], [1.227, 6.216, 8.579], [3.105, 8.119, 10.517], [4.386, 8.223, 7.306], [5.837, 10.104, 11.76], [6.209, 0.022, 7.225], [9.738, 0.736, 9.608], [0.701, 8.116, 7.047], [10.209, 9.089, 5.029], [0.252, 4.214, 9.846], [6.989, 8.985, 15.629], [6.171, 10.5, 5.595], [0.667, 1.459, 7.485], [7.089, 4.917, 12.454], [7.3, 10.113, 14.542], [4.359, 7.324, 9.878], [5.818, 1.536, 5.134], [7.659, 10.104, 5.019], [1.819, 3.884, 7.735], [4.148, 8.184, 5.683], [5.887, 1.155, 8.335], [1.2, 8.951, 5.743], [4.926, 4.071, 5.58], [9.696, 1.158, 8.075], [5.078, 9.391, 5.094], [10.04, 5.009, 12.235], [6.046, 4.37, 11.321], [1.77, 10.483, 5.755], [5.759, 2.565, 7.544], [1.333, 7.837, 19.388], [4.215, 2.542, 22.557], [0.215, 9.546, 20.968], [6.591, 4.329, 19.352], [4.976, 1.061, 14.7], [5.342, 9.464, 18.819], [6.881, 7.792, 21.454], [5.718, 8.047, 15.22], [4.218, 6.041, 22.556], [3.072, 0.793, 22.978], [1.379, 0.849, 19.215], [5.514, 7.791, 22.926], [1.362, 9.447, 17.386], [0.217, 6.044, 20.968], [5.465, 9.545, 20.97], [10.215, 6.439, 14.781], [0.262, 4.292, 22.923], [7.991, 2.542, 21.165], [7.993, 6.043, 21.163], [2.462, 4.274, 17.499], [6.509, 7.784, 19.319], [9.255, 0.858, 19.228], [3.625, 2.544, 17.349], [5.269, 6.126, 18.935], [10.428, 3.114, 14.413], [9.379, 7.913, 18.756], [8.321, 4.293, 22.976], [10.346, 6.208, 18.85], [5.462, 2.544, 20.97], [3.073, 7.793, 22.978], [3.816, 6.245, 16.951], [7.773, 5.368, 14.965], [0.212, 2.541, 20.965], [9.467, 2.541, 22.553], [3.071, 4.293, 22.981], [9.956, 0.314, 14.132], [5.513, 4.292, 22.926], [9.47, 9.542, 22.556], [6.627, 0.667, 19.315], [9.466, 6.041, 22.553], [0.265, 0.794, 22.925], [7.828, 4.212, 17.73], [1.63, 4.293, 21.452], [2.743, 9.544, 21.166], [2.717, 0.67, 17.586], [5.466, 6.042, 20.969], [2.022, 4.585, 15.426], [8.218, 7.905, 15.759], [1.37, 4.154, 19.243], [8.324, 0.794, 22.98], [4.217, 9.543, 22.555], [6.88, 0.793, 21.455], [2.308, 4.586, 12.609], [10.398, 9.601, 18.79], [5.323, 6.201, 15.682], [6.409, 5.724, 17.241], [2.74, 2.544, 21.167], [2.744, 6.042, 21.166], [5.068, 2.589, 18.838], [5.513, 0.794, 22.927], [1.63, 0.792, 21.451], [2.565, 7.835, 17.776], [7.858, 8.937, 10.565], [7.992, 9.543, 21.172], [1.632, 7.793, 21.452], [4.05, 4.445, 18.876], [8.323, 7.79, 22.98], [0.264, 7.794, 22.924], [6.879, 4.293, 21.452], [0.546, 9.936, 11.689], [7.861, 0.901, 17.724], [10.438, 2.57, 18.884], [2.598, 6.927, 11.541], [1.346, 6.143, 17.511], [0.138, 1.243, 15.521], [9.133, 5.737, 17.07], [1.083, 2.554, 17.189], [4.015, 7.732, 19.156], [4.232, 1.39, 12.084], [6.714, 9.711, 17.112], [9.488, 10.418, 16.944], [9.452, 9.588, 10.991], [6.12, 0.99, 13.29], [3.878, 9.451, 17.326], [4.168, 0.756, 19.055], [6.356, 4.669, 9.782], [0.776, 4.824, 13.92], [6.542, 2.554, 17.453]]}, "structure_after_r2SCAN": {"cell_angstrom": [10.5, 10.5, 28.0], "elements": "Si O Si O O Si Si O Si O O O O Si O Si O O O O Si O Si O O Si Si Si O O O O Si O O Si O O O Si O O O Si O Si O O O O O O O Si Si O O O O O O O Si Si Si O Si O O Si O O O Hf O O O Hf Hf O Hf O O O O O O O O O O Hf O O O Hf O O O Hf O O O O O Hf O O O Hf O Hf O Hf Hf O Hf O O O O O Hf Hf O Hf Hf O O O Hf O Hf Hf O O Hf O O O Hf O Hf Hf O O U O O O O O O U U O O O U O", "tags": "0000110001101111111110100001111010101101010011010100110011100000000011001221112122121221222111111121221122212212212212111222111122122112212221111111111111111111", "positions_angstrom": [[4.75, 7.036, 8.366], [2.42, 5.132, 5.62], [0.911, 1.338, 5.885], [9.968, 1.146, 5.116], [6.13, 2.764, 11.401], [7.317, 5.655, 9.001], [4.015, 5.354, 5.998], [6.361, 6.863, 8.576], [9.177, 10.267, 5.549], [10.148, 8.017, 9.452], [1.361, 0.587, 15.757], [8.077, 5.046, 7.719], [4.972, 4.539, 14.388], [4.498, 0.166, 10.972], [8.432, 5.872, 10.192], [8.412, 6.264, 15.74], [2.418, 4.514, 10.294], [8.454, 2.353, 17.295], [4.716, 0.634, 9.4], [2.124, 8.693, 9.232], [1.45, 4.746, 9.033], [4.184, 5.686, 7.607], [2.94, 5.417, 11.511], [8.884, 2.545, 7.831], [4.571, 6.675, 5.21], [6.017, 2.934, 5.973], [1.333, 4.062, 6.214], [7.523, 2.064, 10.789], [8.712, 4.09, 19.247], [6.995, 2.791, 14.166], [4.496, 5.068, 11.605], [9.097, 10.41, 7.189], [9.387, 4.639, 10.671], [2.568, 8.235, 5.229], [3.368, 9.533, 11.208], [8.727, 3.839, 6.858], [7.86, 0.961, 11.918], [7.117, 1.431, 9.375], [7.56, 3.459, 5.768], [6.539, 4.303, 13.976], [10.188, 4.301, 6.22], [8.601, 3.25, 10.776], [1.618, 2.688, 5.379], [0.97, 7.788, 8.582], [1.518, 6.28, 8.622], [3.014, 8.181, 10.462], [4.386, 8.223, 7.306], [5.806, 10.002, 11.74], [6.209, 0.022, 7.225], [9.738, 0.69, 9.606], [0.701, 8.116, 7.047], [10.209, 9.089, 5.029], [-0.018, 4.382, 9.54], [6.556, 8.75, 15.749], [6.171, 10.5, 5.595], [0.667, 1.459, 7.485], [6.844, 4.933, 12.499], [6.816, 9.874, 14.651], [4.282, 7.396, 9.837], [5.818, 1.536, 5.134], [7.659, 10.104, 5.019], [1.819, 3.884, 7.735], [4.148, 8.184, 5.683], [5.887, 1.155, 8.335], [1.2, 8.951, 5.743], [4.926, 4.071, 5.58], [9.696, 1.158, 8.075], [5.078, 9.391, 5.094], [10.097, 4.968, 12.119], [5.901, 4.38, 11.276], [1.77, 10.483, 5.755], [5.759, 2.565, 7.544], [0.756, 7.56, 19.504], [3.608, 2.3, 22.676], [-0.393, 9.304, 21.088], [6.01, 4.098, 19.472], [4.843, 1.132, 14.667], [4.783, 9.218, 18.934], [6.274, 7.55, 21.573], [5.305, 7.774, 15.38], [3.61, 5.799, 22.675], [2.464, 0.551, 23.098], [0.785, 0.634, 19.314], [4.906, 7.549, 23.046], [0.84, 9.171, 17.559], [-0.39, 5.802, 21.088], [4.858, 9.303, 21.089], [9.762, 6.128, 14.873], [-0.345, 4.05, 23.042], [7.384, 2.3, 21.284], [7.386, 5.801, 21.282], [1.92, 4.035, 17.65], [5.933, 7.535, 19.419], [8.655, 0.623, 19.356], [3.042, 2.272, 17.486], [4.708, 5.882, 19.034], [10.008, 3.079, 14.36], [8.821, 7.684, 18.848], [7.714, 4.051, 23.096], [9.79, 5.977, 18.964], [4.855, 2.302, 21.089], [2.466, 7.551, 23.097], [3.316, 6.018, 17.04], [7.206, 5.363, 15.06], [-0.396, 2.299, 21.085], [8.859, 2.299, 22.672], [2.463, 4.051, 23.1], [9.322, 0.415, 14.271], [4.905, 4.049, 23.045], [8.862, 9.299, 22.676], [6.031, 0.436, 19.42], [8.859, 5.799, 22.673], [-0.342, 0.551, 23.045], [7.262, 3.991, 17.865], [1.022, 4.051, 21.572], [2.136, 9.301, 21.286], [2.151, 0.376, 17.706], [4.858, 5.8, 21.088], [1.606, 4.332, 15.52], [7.859, 7.762, 15.886], [0.796, 3.905, 19.376], [7.716, 0.552, 23.1], [3.61, 9.301, 22.674], [6.272, 0.55, 21.574], [2.296, 4.97, 12.944], [9.84, 9.364, 18.907], [4.838, 5.939, 15.743], [5.857, 5.444, 17.34], [2.133, 2.301, 21.287], [2.137, 5.799, 21.286], [4.49, 2.323, 18.962], [4.906, 0.552, 23.047], [1.022, 0.55, 21.57], [2.031, 7.564, 17.899], [7.638, 9.18, 9.711], [7.384, 9.301, 21.292], [1.024, 7.55, 21.571], [3.479, 4.2, 18.994], [7.715, 7.548, 23.099], [-0.343, 7.552, 23.044], [6.272, 4.05, 21.571], [-0.074, 9.495, 11.855], [7.292, 0.67, 17.846], [9.854, 2.339, 19.026], [2.466, 6.982, 11.435], [0.814, 5.872, 17.634], [-0.481, 1.256, 15.675], [8.6, 5.506, 17.177], [0.478, 2.408, 17.292], [3.443, 7.487, 19.288], [4.22, 1.311, 12.083], [6.226, 9.471, 17.227], [9.027, 10.3, 17.043], [9.07, 9.429, 10.71], [5.998, 0.93, 13.303], [3.352, 9.201, 17.426], [3.576, 0.49, 19.189], [6.285, 4.635, 9.742], [0.537, 4.679, 13.931], [5.985, 2.316, 17.598]]}, "run_times": ["melt and quench of 2 cells with the learned potential PET-MAD, 64 runs (160 atoms): 1,976 to 4,891 s each on 4 vCPUs (AMD EPYC, Intel Xeon).", "r²SCAN relaxation, 128 runs (160 atoms): 357 to 4,882 s each on 16 vCPUs (AMD EPYC, Intel Xeon).", "HSE06 single point, 4 runs (160 atoms): 571 to 777 s each on 16 vCPUs (AMD EPYC)."]}